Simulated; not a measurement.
{"formula": "Sr3Ga2O6", "space_group": "I4/mmm", "property": "surface energy and band edges", "of": {"face": "(1 0 3)", "terminations": ["2 O, with Ga at 0.20 Å and Sr at 0.84 Å beneath it as cut", "O, with Sr at 1.22 Å beneath it as cut"]}, "method": {"name": "r²SCAN on a slab, with HSE06 for the band edges that are marked so", "program": "dft", "known_error": "In our tests on ten faces, ionisation energies were on average 0.4 eV off in HSE06 and 0.8 in r²SCAN, and up to 1.1 and 1.7 too low (MgO), and seven faces' affinities 0.3 and 0.4 eV off on average, and up to 0.9 and 1.2; the surface energy is untested."}, "notes": ["The band edges are the crystal's own, and leave out the face's states in the gap, which either side may hold.", "The cut isn't flat, but goes round some atoms.", "The cut breaks 22.3 Sr–O (2.57 to 2.75 Å) and 6.7 Ga–O (1.87 to 1.96 Å) bonds per nm², for the two new faces together.", "The slab's two sides differ, so its energy and stress are their means, and any pair of numbers is in the order of the terminations.", "The slab is bare and stoichiometric. A learned potential (PET-OMat) chose its cut and starting positions, from which r²SCAN relaxed it, with its middle held. A reconstruction may have been missed.", "The remaining notes are on the crystal's structure and ground state.", "The gap in r²SCAN is typically 20 to 30% too narrow, by our tests."], "caution": "Some of these results are doubtful; see the notes after them.", "values": {"mean_surface_energy_J_per_m2": 1.15, "ionisation_energy_eV": [4.88, 5.27], "electron_affinity_eV": [3.1, 3.48], "ionisation_energy_hse06_eV": [5.53, 6.04], "electron_affinity_hse06_eV": [2.68, 3.19], "filled_surface_states_above_valence_top_eV": 0.89, "empty_surface_states_below_conduction_bottom_eV": 0.41, "mean_tensile_surface_stress_averaged_over_directions_N_per_m": 1.2, "outer_atoms_move_out_from_slab_middle_A": [{"O": {"least": -2.06, "greatest": 0.15}}, {"O": -0.57}]}, "structure": {"cell": {"a": 3.851, "c": 20.169}, "sites": [["Sr", "2a", 0, 0, 0], ["Sr", "4e", 0, 0, 0.1816], ["Ga", "4e", 0, 0, 0.3962], ["O", "4e", 0, 0, 0.3037], ["O", "8g", 0, 0.5, 0.0845]], "relaxed_in": "r²SCAN", "starting_structure": "a calculated one from the Open Quantum Materials Database", "slab": {"atoms": 66, "thickness_A": 20.0, "surface_cell": {"a": 3.85, "b": 11.78, "gamma": 99.4}}}, "ground_state": {"method": "r²SCAN", "program": "dft", "energy_above_hull_meV_per_atom": 16, "magnetic_order": "none"}, "notes_on_the_results": {"notes": ["Relaxing moves O atoms by up to 2.1 Å, so the values are of a face that has rearranged, and may no longer end as it was cut.", "The slab has a gap of at most 0.5 eV, because its faces have states of their own or charge passes between them. Moments or a larger reconstruction could widen the gap and lower the energy."]}, "run_times": {"this_property": ["The learned potential PET-OMat, first guess at the structure, which DFT may not use (11 atoms): 14 s on 4 vCPUs (AMD EPYC).", "The learned potential PET-OMat, screening and relaxations of candidate slabs, 3 runs (at most 128 atoms): from 41 s (1 face) to 7.4 min (13 faces) on 16 vCPUs (AMD EPYC), summing to 10 min.", "r²SCAN relaxation in a fixed cell, 6 runs (cell with vacuum): from 5 s (22 atoms, 25 k-points, 4 steps) to 72 s (66 atoms, 12 k-points, 7 steps) on 16 vCPUs (AMD EPYC), summing to 2.9 min.", "r²SCAN single point, 9 runs: from 8 s (11 atoms, 108 k-points) to 30 s (33 atoms, 12 k-points, cell with vacuum) on 4 vCPUs (AMD EPYC), summing to 2.6 min.", "r²SCAN single point, 7 runs: from 25 s (44 atoms, 10 k-points, cell with vacuum) to 4.0 min (66 atoms, 75 k-points, cell with vacuum) on 16 vCPUs (AMD EPYC), summing to 8.6 min.", "r²SCAN single point with band energies, 3 runs (cell with vacuum): from 19 s (33 atoms, 36 k-points, bands at 23 k-points) to 2.4 min (66 atoms, 24 k-points, bands at 24 k-points) on 16 vCPUs (AMD EPYC), summing to 3.4 min.", "r²SCAN single point with band energies, 2 runs (11 atoms, bands at 1 k-point): 7 s (72 k-points) and 7 s (49 k-points) on 4 vCPUs (AMD EPYC).", "HSE06 single point with band energies (11 atoms, 72 k-points, bands at 1 k-point): 12 s on 16 vCPUs (AMD EPYC).", "HSE06 single point, 3 runs (cell with vacuum): from 59 s (22 atoms, 16 k-points) to 15 min (44 atoms, 10 k-points) on 16 vCPUs (AMD EPYC), summing to 25 min.", "Together these used 14 vCPU-hours.", "These runs were for 3 cuts of its faces together."]}}